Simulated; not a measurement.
{"material": "Pmc2₁ ScAlN₂(110) on Fm-3m Cu(110)", "what": "A dielectric film's permittivity, and the inverse capacitance of its ideal interface, calculated in r²SCAN+rVV10", "check_against_measurements": "The interface capacitance from this method failed its check against measurements, so it is only an ideal, abrupt interface's and shouldn't be taken for a real device's. On six measured capacitors it did worse than guessing, being about 60 m²/F too low for two of amorphous Al₂O₃, for which sapphire stood in, and from 7 too low to 9 too high for the others. The permittivities were far better than guessing, but also missed the bars that were set beforehand: the static one through a few crystals with soft modes, and the electronic one narrowly.", "cell": {"method": "Both lattices are from r²SCAN+rVV10 in VASP, and the electrode is strained to fit the film. This is the pair's smallest fit, whose faces needn't be those that would grow. The learned potential PET-MAD, with D3's dispersion, relaxed 32 placings and chose the endings and how the two lie. r²SCAN+rVV10 in our DFT code then relaxed the stack to 0.01 eV/Å, within any symmetry that it nearly had, and with the electrode's last 3 Å held where that potential left it. The DFT runs have no spin. It wasn't searched for unstable modes, and nothing tests whether the two would react.", "film": {"bulk_lattice_lengths_A": [3.322, 5.916, 4.934], "atoms": 64, "thickness_between_outer_atoms_A": 21.3, "plane_at_the_interface_before_relaxing": "2 N and 1 Al and 1 Sc"}, "electrode": {"bulk_lattice_lengths_A": [3.569, 3.569, 3.569], "atoms": 32, "thickness_between_outer_atoms_A": 9.4, "plane_at_the_interface_before_relaxing": "4 Cu", "strain_in_the_plane": "−2.3% and −5.0%"}, "shortest_distance_across": "1.94 Å, from the electrode's Cu to the film's N"}, "warnings": ["The film is one ordered cell that stands in for an alloy, and its face is named on that cell's axes."], "definitions": "The permittivity is along the film's normal. For a film of thickness t, 1/C per area is t/(ε ε₀) plus this one interface's inverse capacitance, and a capacitor's other interface adds its own. t counts from where the film would begin if all its atoms had the density of its middle, and each Å by which that plane is moved into the film adds 11.29/ε m²/F. A negative value only means that the film acts thinner than t. The added oxide thickness is the same quantity in Å of SiO₂. The electrode's imperfect screening is included. A small part of that, the Fermi level's rise within its bands, was worked out from its levels outside the program. Here t counts from 0.92 Å above the electrode's highest atom. Our DFT code's own output counts t from the input's dielectric_boundary, midway between the two sides, and lacks that small part, so it prints another value.", "with_relaxed_ions": {"method": "r²SCAN+rVV10, on 5×4 k-points with 0.15 eV of Gaussian smearing. A charged sheet over the film draws in 3×10¹² electrons per cm², and the values come from a straight line through the potential's change in the film. The ions relax in its field, at 0 K, with the film free along its normal and in shear but clamped in its plane. Constant forces cancel those that the first relaxation left.", "program": "Our DFT code (PAW, 500 eV)", "known_error": "The permittivity was a median of 4% from measurements at room temperature, on 39 crystals, but four of the five measured above 30 came out 18 to 110% too high. The inverse capacitance failed its check, and in trials on about 40 stacks a thicker film, a tighter relaxation or an electrode's finer k-mesh moved it by up to 0.8 m²/F, but for one that then fell into another structure.", "errors_from_the_lines_bend_and_any_leak_alone": {"permittivity": 0.04, "inverse_capacitance_m2_per_F": 0.05}, "static_permittivity": 10.3, "inverse_interface_capacitance_m2_per_F": 0.0, "added_oxide_thickness_A": 0.0}, "with_frozen_ions": {"method": "r²SCAN+rVV10, on 5×4 k-points with 0.15 eV of Gaussian smearing. A charged sheet over the film draws in 3×10¹² electrons per cm², and the values come from a straight line through the potential's change in the film. The ions are frozen.", "program": "Our DFT code (PAW, 500 eV)", "known_error": "The permittivity was 5% too high on average, against 36 measured crystals. This inverse capacitance wasn't compared with measurements. A k-mesh twice as fine moved it by up to 0.3 m²/F on ten electrodes. VASP repeated it within 0.5 on five of the six stacks that had a value in both codes.", "errors_from_the_lines_bend_and_any_leak_alone": {"permittivity": 0.005, "inverse_capacitance_m2_per_F": 0.02}, "electronic_permittivity": 5.37, "inverse_interface_capacitance_m2_per_F": -0.2, "added_oxide_thickness_A": -0.1}, "bulk_crystal": {"method": "The dielectric response of the film's bulk crystal in r²SCAN+rVV10, along the film's normal, at 0 K and in a fixed cell", "program": "our DFT code", "known_error": "Against measurements, the electronic value was 5% too high on average (41 crystals). The static one was a median of 5% off (43), but up to 60% too high where a mode is soft, and over three times too high in rutile.", "pressure_at_this_lattice_GPa": -0.7, "static_permittivity": 10.3, "electronic_permittivity": 5.37}, "structure": {"about": "As relaxed above. The first 64 atoms are the film's.", "cell_in_the_plane_A": [[4.934, 0.0], [0.0, 6.784]], "symbols": "N Sc Al N N Al Sc N N Sc Al N N Al Sc N N Sc Al N N Al Sc N N Sc Al N N Al Sc N N Sc Al N N Al Sc N N Sc Al N N Al Sc N N Sc Al N N Al Sc N N Sc Al N N Al Sc N Cu Cu Cu Cu Cu Cu Cu Cu Cu Cu Cu Cu Cu Cu Cu Cu Cu Cu Cu Cu Cu Cu Cu Cu Cu Cu Cu Cu Cu Cu Cu Cu", "positions_A": "4.48 3.14 38.32; 2.51 3.07 38.50; 2.65 6.41 38.02; 4.39 6.31 38.37; 1.92 4.81 37.57; 0.03 4.76 37.53; 4.91 1.29 37.51; 2.14 1.30 37.41; 4.59 4.78 35.57; 2.44 4.68 35.55; 2.56 1.27 35.49; 4.43 1.15 35.48; 1.96 6.48 34.68; 0.07 6.39 34.61; 4.91 2.91 34.58; 2.14 2.87 34.52; 4.61 6.40 32.70; 2.45 6.36 32.69; 2.55 2.89 32.62; 4.43 2.79 32.59; 1.96 1.33 31.77; 0.08 1.24 31.71; 4.92 4.55 31.68; 2.15 4.52 31.65; 4.61 1.25 29.81; 2.46 1.21 29.79; 2.55 4.52 29.75; 4.43 4.42 29.70; 1.96 2.98 28.88; 0.08 2.88 28.83; 4.92 6.18 28.79; 2.15 6.14 28.76; 4.61 2.89 26.92; 2.46 2.85 26.90; 2.55 6.15 26.86; 4.43 6.06 26.81; 1.96 4.61 25.99; 0.08 4.51 25.94; 4.92 1.04 25.90; 2.15 1.00 25.88; 4.61 4.52 24.04; 2.46 4.48 24.01; 2.55 1.01 23.97; 4.43 0.91 23.92; 1.96 6.25 23.10; 0.08 6.15 23.05; 4.92 2.67 23.01; 2.14 2.63 22.99; 4.61 6.16 21.16; 2.45 6.12 21.11; 2.54 2.64 21.08; 4.43 2.55 21.03; 1.96 1.10 20.19; 0.09 0.99 20.19; 4.92 4.32 20.13; 2.13 4.26 20.10; 4.60 0.98 18.30; 2.44 0.98 18.18; 2.52 4.29 18.19; 4.40 4.20 18.14; 1.93 2.76 17.30; 0.10 2.62 17.46; 4.90 5.97 17.22; 2.07 5.90 17.32; 3.28 4.36 6.00; 2.05 6.06 7.23; 3.28 4.36 8.56; 2.05 6.06 9.87; 3.28 4.36 11.18; 2.05 6.07 12.57; 3.26 4.32 13.79; 2.12 6.00 15.33; 3.28 0.97 6.00; 2.05 2.67 7.23; 3.28 0.97 8.56; 2.05 2.67 9.86; 3.28 0.97 11.17; 2.05 2.65 12.50; 3.25 1.01 13.84; 2.04 2.70 15.37; 0.82 4.36 6.00; 4.52 6.06 7.23; 0.82 4.36 8.56; 4.52 6.06 9.84; 0.83 4.36 11.18; 4.52 6.07 12.39; 0.85 4.32 13.81; 4.53 6.05 14.76; 0.82 0.97 6.00; 4.52 2.67 7.23; 0.82 0.97 8.56; 4.52 2.67 9.85; 0.83 0.97 11.17; 4.52 2.65 12.45; 0.85 1.02 13.86; 4.50 2.68 15.02"}, "run_times": ["structure search with the learned potential PET-MAD and D3 (96 atoms): 156 s on 16 vCPUs (AMD EPYC).", "r²SCAN+rVV10 relaxation of the stack in our DFT code (96 atoms): 257 s on 16 vCPUs (AMD EPYC).", "r²SCAN+rVV10 gating of the stack with frozen ions in our DFT code (96 atoms): 558 s on 16 vCPUs (AMD EPYC).", "r²SCAN+rVV10 gating of the stack with relaxed ions in our DFT code (96 atoms): 1,686 s on 32 vCPUs (AMD EPYC).", "r²SCAN+rVV10 dielectric response of the bulk crystal in our DFT code (8 atoms): 21 s on 16 vCPUs (AMD EPYC)."]}